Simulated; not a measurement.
{"formula": "Ta7B4C4", "space_group": "Immm", "property": "relaxed structure and formation energy", "method": {"name": "r²SCAN", "program": "dft", "known_error": "On alloys and other crystals with few anions or none in our tests, it missed measured formation enthalpies by 0.05 eV per atom and volumes by 1.5% on average. Its competing phases and elements may have used any of our builds. Put on one zero, their energies agreed within 0.13 meV per atom in nine of ten, but about one magnetic run in fifty ended in another state."}, "notes": ["A learned potential took the relaxation's first steps, and DFT finished it. No distortion of lower symmetry was looked for, except any that an order of spins or orbitals brings, so the crystal may be unstable against one.", "The values with spin–orbit coupling rest on a further run, with no atom moved. All the others leave it out.", "The hull is built from a list of measured and predicted phases of these elements, in the same method. Most of those were relaxed by a learned potential and then loosely by DFT, which in a few left the potential's cell as it was.", "In our tests the cohesive energies of 22 transition metals missed by 0.4 eV per atom on average, and a compound carries its elements' errors in proportion.", "The states at the Fermi level are averaged over about 0.1 eV.", "A label such as Ta1 counts that element's sites, in the structure's order.", "The formation energy is relative to bcc Ta, α-rhombohedral B and graphite.", "Our list of phases has no other structure of this formula, so none was compared."], "structure": {"cell": {"a": 3.138, "b": 3.208, "c": 32.085}, "sites": [["Ta", "2a", 0, 0, 0], ["Ta", "4j", 0.5, 0, 0.0816], ["Ta", "4j", 0.5, 0, 0.2141], ["Ta", "4j", 0.5, 0, 0.3537], ["B", "4i", 0, 0, 0.4716], ["B", "4j", 0.5, 0, 0.4417], ["C", "4j", 0.5, 0, 0.1476], ["C", "4j", 0.5, 0, 0.2848]], "relaxed_in": "r²SCAN", "before_relaxation": {"source": "a calculated one, made by putting other elements into a structure from the Materials Project or the Crystallography Open Database and relaxing it with the learned potential PET-OMat", "space_group": "Immm", "cell": {"a": 3.139, "b": 3.224, "c": 32.321}, "sites": [["Ta", "2a", 0, 0, 0], ["Ta", "4j", 0.5, 0, 0.0815], ["Ta", "4j", 0.5, 0, 0.215], ["Ta", "4j", 0.5, 0, 0.3533], ["B", "4i", 0, 0, 0.4716], ["B", "4j", 0.5, 0, 0.4416], ["C", "4j", 0.5, 0, 0.148], ["C", "4j", 0.5, 0, 0.2849]]}}, "values": {"formation_energy_eV_per_atom": -0.768, "energy_above_hull_meV_per_atom": 0, "cohesive_energy_eV_per_atom": 8.16, "band_gap_eV": 0.0, "states_at_fermi_level_per_eV_per_atom": 0.17, "unenhanced_sommerfeld_coefficient_mJ_per_K2_per_mol_of_atoms": 0.4, "density_g_per_cm3": 13.96, "volume_Å3_per_atom": 10.77, "magnetic_order": "none", "formation_energy_with_spin_orbit_eV_per_atom": -0.764, "band_gap_with_spin_orbit_eV": 0.0, "states_at_fermi_level_with_spin_orbit_per_eV_per_atom": 0.17, "dimensions_of_bonding": 3, "is_polar": false, "nearest_neighbours_Å": {"B–B": 1.82, "Ta–C": 2.12, "Ta–B": 2.34}, "neighbours": {"Ta1": "12 B (8 at 2.42 and 4 at 2.46 Å) and 8 Ta (4 at 3.05, 2 at 3.14 and 2 at 3.21 Å)", "Ta2": "1 C at 2.12 Å, 6 B (2 at 2.34 and 4 at 2.37 Å) and 10 Ta at 3.05 to 3.21 Å", "Ta3": "6 C (1 at 2.13, 4 at 2.24 and 1 at 2.27 Å) and 12 Ta at 3.12 to 3.22 Å [TaC₆ octahedron]", "Ta4": "5 C (1 at 2.21 and 4 at 2.24 Å), 1 B at 2.83 Å and 12 Ta at 3.06 to 3.21 Å [TaC₅B octahedron, uneven bonds]", "B1": "3 B (1 at 1.82 and 2 at 1.84 Å) and 6 Ta (2 at 2.34 and 4 at 2.42 Å)", "B2": "2 B at 1.84 Å (117° apart) and 7 Ta (4 at 2.37, 2 at 2.46 and 1 at 2.83 Å)", "C1": "6 Ta (1 at 2.12, 1 at 2.13 and 4 at 2.24 Å)", "C2": "6 Ta (1 at 2.21, 4 at 2.24 and 1 at 2.27 Å)"}, "lowest_mixture_of_other_formulas": [{"formula": "TaC", "space_group": "Fm-3m", "share_of_atoms": 0.533, "formation_energy_eV_per_atom": -0.688, "structure_is_from": "the Materials Project"}, {"formula": "Ta3B4", "space_group": "Immm", "share_of_atoms": 0.467, "formation_energy_eV_per_atom": -0.827, "structure_is_from": "the Materials Project"}], "energy_above_that_mixture_meV_per_atom": -16}, "notes_on_the_results": {"notes": ["Through its 1 C, Ta2 shares corners with 5 Ta (Ta–C–Ta 89 to 180°). Through its 6 C, Ta3 shares edges with 12 Ta, and corners with 6 Ta (Ta–C–Ta 178 to 180°). Through its 5 C, Ta4 shares edges with 8 Ta, and corners with 9 Ta (Ta–C–Ta 89 to 180°). That count leaves out B.", "The relaxed crystal is itself among the listed phases, one built by analogy with a form of Nb₇B₄C₄.", "No lower state came from starting with parallel spins."]}, "run_times": {"relaxation_and_ground_state": ["The learned potential PET-MAD, first guess at the structure, which DFT may not use (15 atoms): 11 s on 4 vCPUs (AMD EPYC).", "r²SCAN single point, 2 runs (15 atoms): 13 s (240 k-points, light settings) and 15 s (96 k-points, spin-polarised) on 4 vCPUs (AMD EPYC).", "r²SCAN single point, 3 runs (15 atoms): from 9 s to 9 s (both of those: 240 k-points, spin-polarised, light settings) on 16 vCPUs (AMD EPYC), summing to 27 s.", "r²SCAN relaxation, 2 runs (15 atoms): 12 s (512 k-points, 5 steps) and 13 s (240 k-points, 6 steps) on 16 vCPUs (AMD EPYC).", "r²SCAN single point with band energies (15 atoms, 320 k-points, bands at 270 k-points): 16 s on 16 vCPUs (AMD EPYC).", "r²SCAN single point with density of states (15 atoms, 121 k-points, 968-point k-mesh for the density of states): 11 s on 16 vCPUs (AMD EPYC).", "r²SCAN+SOC single point with density of states (15 atoms, 121 k-points, 968-point k-mesh for the density of states): 30 s on 16 vCPUs (AMD EPYC).", "Together these used 32 vCPU-minutes."]}}